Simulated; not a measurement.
{"formula": "Fr2NaMoI6", "space_group": "Fm-3m", "property": "magnetic ground state among collinear orders", "method": {"name": "r²SCAN+U+rVV10 (U = 2.7 eV on Mo)", "program": "dft", "known_error": "On oxides and halides with a U in our tests, it told rightly whether a magnet has a net moment or is an antiferromagnet in 158 of 184, missed measured ordered moments by 0.3 μB on average, and gave an order to 10 of 11 that really have none."}, "notes": ["The moments are spins alone, and a site's is that within a sphere whose radius is about 0.4 of its atom's shortest bond. That holds only a third to three quarters of a 4d or 5d ion's spin.", "The values with spin–orbit coupling rest on a further run, with no atom moved and the spins started along c. All the others leave it out.", "Nearly all the compounds of Fr from which the hull is built are copies of like elements' compounds, so a missing competing phase is likelier than usual."], "caution": "Some of these results are doubtful; see the notes after them.", "structure": {"cell": {"a": 11.842}, "sites": [["Fr", "8c", 0.25, 0.25, 0.25], ["Na", "4a", 0, 0, 0], ["Mo", "4b", 0.5, 0.5, 0.5], ["I", "24e", 0.2609, 0, 0]], "relaxed_in": "r²SCAN+U+rVV10 (U = 2.7 eV on Mo)", "starting_structure": "a guess, made by putting other elements into another crystal's structure, with its cell estimated from like compounds, by learned potentials and a fit to DFT's volumes"}, "values": {"magnetic_order": "antiferromagnetic", "kind_of_order_is_decided_in_this_method": true, "net_moment_μB_per_formula_unit": 0.0, "site_moments_μB": {"Mo": [2.53, -2.53]}, "with_spin_orbit": {"sizes_of_spin_moments_μB": {"Mo": 2.53}}, "without_it_on_the_same_k_points": {"sizes_of_spin_moments_μB": {"Mo": 2.53}}, "list_of_orders": [{"order": "the ground state's order (spins opposed in 2/3 of the Mo–Mo pairs at 8.37 Å)", "energy_meV_per_magnetic_atom": -3.9}, {"order": "spins opposed in half of the Mo–Mo pairs at 8.37 Å", "energy_meV_per_magnetic_atom": -3.0}, {"order": "parallel spins", "energy_meV_per_magnetic_atom": 0}, {"order": "no moments", "energy_meV_per_magnetic_atom": 3343}]}, "ground_state": {"method": "r²SCAN+U+rVV10", "program": "dft", "energy_above_hull_meV_per_atom": 20}, "notes_on_the_results": {"notes": ["By their coarse meshes of k-points, the list's energies can be several meV off.", "Spins are opposed in 2/3 of the Mo–Mo pairs at 8.37 Å and in none at 11.84 Å. The spins form alternating (100) layers, 5.9 Å apart. With its spins parallel, the net moment is 3.00 μB per formula unit, which counts the spin outside the spheres too.", "This is the lowest state found from four collinear starts. The list's distances and energies, per Mo, are from rougher runs with fewer k-points, on the structure relaxed from parallel spins. With the full k-points, and relaxed only where that promised a gain, this state lies 3.7 meV per Mo below parallel spins. Relaxing this order promised next to no gain, so its structure is the one to which the parallel start relaxed. In the list, the state at +3343 is a metal.", "The ground state's band edges weren't searched for again with spin–orbit coupling, so its gap with that may be too wide.", "The gap in r²SCAN+U+rVV10 may be too narrow, but a U on Mo or W can also open a gap in a crystal that is really a metal."]}}